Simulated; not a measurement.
{"formula": "Ag7Au2", "space_group": "P-62m", "property": "plasma frequency and Fermi velocity", "method": {"name": "r²SCAN", "program": "The DFT code and BoltzTraP2 26.3.1", "known_error": "In our tests on 28 metals, its plasma frequencies missed the measured ones by 13% in the median and were mostly too high, most of all in the magnets Fe and FeSn, at 1.7 and 2.6 times the measured."}, "notes": ["BoltzTraP2 interpolated the bands from 759 irreducible k-points. The sums over the Fermi surface are at 300 K, without spin–orbit coupling. The plasma frequency is Drude's, unscreened. All electrons are taken to have one mean free path λ, which isn't calculated. Correlations that make electrons heavier are left out."], "caution": "The crystal's structure or ground state is in some doubt; see the notes after the results.", "structure": {"cell": {"a": 7.999, "c": 2.845}, "sites": [["Ag", "1a", 0, 0, 0], ["Ag", "3f", 0.3584, 0, 0], ["Ag", "3g", 0.6945, 0, 0.5], ["Au", "2d", "1/3", "2/3", 0.5]], "relaxed_in": "r²SCAN", "starting_structure": "a calculated one from the Alexandria database"}, "values": {"plasma_frequency_eV": 7.59, "rms_fermi_velocity_1e5_m_per_s": 11.9, "resistivity_times_mean_free_path_1e-16_ohm_m2": 10.8, "lowest_plasma_frequency_eV": 7.5, "highest_plasma_frequency_eV": 7.79, "resistivity_times_mean_free_path_along_best_axis_1e-16_ohm_m2": 9.52, "resistivity_times_mean_free_path_along_worst_axis_1e-16_ohm_m2": 11.5}, "ground_state": {"method": "r²SCAN", "program": "dft", "energy_above_hull_meV_per_atom": 34, "magnetic_order": "none"}, "notes_on_the_results": {"notes": ["The plasma frequency is 7.50 eV in the ab plane and 7.79 along c, with a root mean square of 7.59. On their own k-mesh, these sums have 0.28 states per eV and atom at the Fermi level.", "The resistivity times λ is 11.5 × 10⁻¹⁶ Ω m² in the ab plane and 9.52 along c, with a harmonic mean of 10.8.", "The remaining notes are on the crystal's structure and ground state.", "Another structure of this formula, one from Alexandria in space group P-31m, lies 19 meV per atom below the crystal."]}, "run_times": {"this_property": ["r²SCAN single point with band energies (9 atoms, 350 k-points, bands at 63 k-points): 30 s on 4 vCPUs (Intel Xeon).", "r²SCAN single point with band energies, 6 runs (9 atoms, 350 k-points): from 8 s (bands at 144 k-points) to 55 s (bands at 759 k-points) on 16 vCPUs, summing to 2.6 min.", "BoltzTraP2, band interpolation and Boltzmann transport, 4 runs (9 atoms): from 10 s (7 bands, 144 irreducible k-points) to 15 s (8 bands, 759 irreducible k-points) on 4 vCPUs (Intel Xeon), summing to 53 s.", "Together these used 47 vCPU-minutes."]}}